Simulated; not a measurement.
{"material": "amorphous SiO₂/largely crystalline HfO₂ with an oxide layer of 75% Ho and 25% Ge", "family": "dipole layers between amorphous silica and largely crystalline hafnia", "design": {"dopant": "Ho", "codopant": "Ge", "share": 25}, "added_cations_1e14_per_cm2": {"Ge": 1.81, "Ho": 5.44}, "method": "Learned potentials made this structure. NEP89 quenched the two films, and PET-MAD relaxed them, and then, with every mass set to 25 u, melted the middle of the stack at 5000 K, held it at 3200 K for 4.5 ps, cooled it to 1400 K in 9 ps and then to 100 K, and relaxed it. r²SCAN in our DFT code at 500 eV (PAW, Γ point, dipole correction) then relaxed it for up to 12 steps, towards 0.12 eV/Å. Atoms tagged 0 stayed where the potentials put them, and those tagged 2 moved as one body. The undoped stacks' and crystalline oxides' values were calculated beforehand in our DFT code, with the same PAW files. A threshold shift is the vacuum step of a blank, which is the same stack with a layer of HfO₂, less this stack's. The learned potential is poor for open 4f shells, so it melted Y in place of Ho, and only the DFT relaxation tells the two apart. There Ho is trivalent, with its 4f electrons held in the core, so their levels are left out of the gap.", "check_against_measurements": "This method missed its check: for six elements, differences between mean shifts were 0.32 V off, where 0.25 was allowed and predicting no change gives 0.44. That supports a large change's direction, and not its size. The other quantities are unchecked. No measured shift was compared for Ge. No measured shift was compared for Ho.", "limits": "There is no silicon channel, gate metal or fixed charge, and the layer was put at the interface by hand. The potentials have no explicit long-range electrostatics. PET-MAD's energies favour large dipoles more than r²SCAN's do, so it probably exaggerates differences between layers. The slab's free faces can set its gap. The melt's height is fixed by an assumed volume for each oxide, which the added thickness mostly repeats.", "note": "This is one small glass. Its step scatters from glass to glass by 0.6 to 1.2 V, depending on the layer, so only the mean of many is a prediction. A state's shares are as our DFT code divides it among the atoms, and another division would give other shares.", "caution": "Some of these results are doubtful; see the notes after them.", "zero_of_the_shifts": "The blank only adds HfO₂ to HfO₂, which should shift nothing, yet its vacuum step lies 0.26 ± 0.05 V from that of the stack with no layer, for an unknown cause. So the zero of these shifts is unsure by about that much, and those from the blank were mostly more negative than the measured ones.", "threshold_shift_of_all_cells_V": {"mean": -0.332, "standard_error": 0.077, "cells": 127, "mean_from_the_stack_with_no_layer": -0.067}, "r2SCAN": {"vacuum_step_hafnia_less_silica_eV": -0.863, "slab_gap_eV": 4.188, "highest_filled_state_shares": {"O": 0.95, "Si": 0.0, "Hf": 0.05, "Ho": 0.0, "Ge": 0.0}, "lowest_empty_state_shares": {"O": 0.5, "Si": 0.02, "Hf": 0.39, "Ho": 0.07, "Ge": 0.02}, "threshold_shift_V": -0.053, "largest_force_left_eV_per_angstrom": 0.14, "dopants": {"Ge": {"effective_coordination_number": 3.96, "oxygen_bond_angstrom": 1.751, "share_of_its_oxygens_on_Si": 0.5, "share_of_its_oxygens_on_Hf": 0.12}, "Ho": {"effective_coordination_number": 4.96, "oxygen_bond_angstrom": 2.229, "share_of_its_oxygens_on_Si": 0.58, "share_of_its_oxygens_on_Hf": 0.42}}, "Si_O_Si_bridges": 39, "oxygens_on_one_Si": 18, "O_O_bonds": 0}, "structure_from_the_learned_potentials": {"cell_angstrom": [10.5, 10.5, 30.0], "elements": "O O O O O O O O O O Si O O Si O Si O Si Si Si O O Si O Si Si O O O O O O O O O Si Si Si Si O O O O Si Si Si Si O O O O O O Si O Si Si Si O Si Si O O O Si O O O O O O O O O Hf O O Hf O O O O Hf Hf O Hf Hf O O O O O O O Hf Hf Hf O O O Hf O O O O Hf O O O O O Hf Hf O O O O Hf O O O Hf Hf O O Hf Hf O O O Hf O Hf O O Hf Hf O Hf O Hf O O O O O O O O O O O O O Ho O Ge O Ge Ho Ho Ho Ho Ho O", "tags": "111111010110011001101100110001111110100000001100101011010100010101000000212212122222111121121111122112211112221212222211212122112222211111212211111111111111111111111", "positions_angstrom": [[2.162, 6.947, 12.756], [4.45, 6.29, 13.733], [9.305, 9.82, 11.187], [1.254, 0.409, 10.522], [9.667, 4.72, 11.662], [0.07, 1.358, 14.64], [4.453, 9.65, 7.225], [2.992, 0.661, 16.886], [8.537, 1.467, 6.776], [0.201, 8.508, 12.77], [3.436, 5.951, 12.554], [7.376, 3.233, 5.463], [0.946, 4.693, 7.465], [3.404, 2.992, 12.875], [5.816, 0.174, 11.068], [6.876, 3.673, 9.387], [5.668, 2.308, 6.988], [5.87, 3.279, 14.597], [1.514, 2.082, 10.747], [7.638, 4.477, 6.504], [7.482, 4.791, 10.392], [6.988, 2.125, 9.883], [7.037, 1.801, 6.249], [3.736, 7.984, 9.284], [9.643, 0.49, 15.643], [10.315, 10.247, 9.986], [4.227, 7.091, 6.877], [0.634, 2.072, 7.057], [2.06, 8.692, 7.358], [0.561, 6.869, 14.962], [2.762, 4.461, 12.695], [4.081, 6.038, 11.046], [7.434, 2.917, 14.332], [0.468, 2.241, 11.951], [9.768, 4.206, 15.018], [10.15, 5.696, 7.489], [7.601, 0.949, 17.555], [1.544, 3.213, 7.794], [5.978, 0.838, 9.636], [6.539, 0.26, 5.872], [0.088, 8.867, 9.191], [5.784, 6.479, 8.854], [7.687, 3.846, 8.002], [4.573, 2.698, 8.114], [5.188, 9.508, 12.015], [4.851, 7.12, 10.1], [0.469, 8.68, 7.609], [9.09, 5.178, 6.364], [5.564, 8.133, 11.167], [5.279, 3.87, 9.029], [3.624, 9.751, 12.265], [10.352, 9.984, 6.833], [2.997, 2.142, 11.494], [9.241, 8.371, 11.998], [9.738, 0.863, 8.964], [1.251, 7.758, 13.795], [5.798, 6.813, 7.247], [8.953, 5.58, 10.521], [4.536, 1.378, 9.07], [9.944, 0.983, 7.363], [3.575, 8.362, 7.695], [5.928, 9.672, 13.474], [6.461, 5.6, 6.418], [2.686, 2.049, 13.999], [6.073, 9.755, 7.088], [6.084, 4.64, 15.573], [9.519, 5.755, 8.982], [6.605, 8.215, 6.936], [3.15, 3.108, 7.454], [6.627, 10.364, 8.504], [1.504, 2.949, 9.382], [10.481, 7.232, 7.092], [4.693, 1.287, 22.719], [8.518, 10.102, 14.936], [1.19, 8.008, 24.109], [1.188, 9.262, 22.526], [6.5, 10.306, 20.876], [6.439, 5.424, 23.008], [1.895, 9.043, 14.581], [1.193, 6.537, 22.721], [6.439, 4.049, 24.479], [8.187, 9.264, 22.526], [9.94, 5.426, 23.009], [4.692, 2.757, 24.11], [1.386, 10.227, 18.96], [1.19, 3.856, 20.326], [10.224, 0.941, 18.993], [9.931, 5.128, 20.771], [8.19, 6.54, 22.719], [6.61, 7.871, 15.553], [2.83, 2.615, 20.701], [1.193, 4.011, 22.529], [8.331, 0.13, 18.764], [4.964, 7.722, 18.855], [3.059, 6.466, 18.947], [1.215, 8.869, 20.472], [2.897, 1.142, 19.328], [2.942, 1.609, 24.536], [2.94, 4.05, 24.487], [2.962, 10.365, 20.941], [7.98, 3.699, 20.446], [9.935, 1.611, 24.536], [2.942, 6.861, 24.537], [7.9, 4.898, 18.772], [4.201, 2.572, 18.582], [6.465, 6.487, 19.371], [8.9, 1.607, 16.7], [6.44, 9.301, 24.484], [8.191, 1.292, 22.71], [4.69, 6.539, 22.717], [4.516, 10.462, 18.877], [9.938, 0.174, 23.01], [4.634, 3.748, 20.323], [6.439, 6.858, 24.536], [9.94, 6.86, 24.535], [4.696, 9.264, 22.524], [4.687, 4.012, 22.528], [2.94, 0.175, 23.009], [9.947, 7.878, 20.648], [9.699, 2.617, 20.014], [1.189, 1.287, 22.726], [4.821, 9.136, 20.384], [4.692, 8.008, 24.108], [10.009, 10.441, 20.759], [2.94, 9.302, 24.478], [8.19, 2.758, 24.105], [4.954, 1.281, 17.217], [6.421, 5.186, 20.919], [8.19, 4.016, 22.523], [6.445, 1.608, 24.533], [8.189, 8.009, 24.11], [9.939, 4.052, 24.48], [6.442, 0.172, 23.008], [4.754, 5.222, 18.858], [1.299, 5.215, 18.904], [9.948, 6.416, 19.105], [8.133, 9.083, 20.419], [2.974, 7.863, 20.421], [1.19, 2.76, 24.113], [1.249, 2.294, 18.534], [2.941, 5.422, 23.013], [9.935, 9.302, 24.481], [6.522, 7.852, 20.834], [5.001, 2.301, 15.551], [3.158, 7.175, 16.997], [8.174, 7.573, 18.898], [1.03, 7.71, 18.629], [6.518, 0.047, 16.825], [8.135, 8.176, 13.127], [4.988, 3.261, 13.197], [1.835, 4.442, 16.047], [8.974, 7.152, 10.988], [0.074, 10.336, 16.794], [6.858, 2.36, 17.805], [1.907, 9.038, 16.911], [6.342, 2.69, 20.5], [0.383, 5.337, 15.818], [9.745, 5.664, 17.122], [7.238, 8.965, 14.4], [1.776, 2.302, 16.02], [9.394, 3.2, 13.125], [1.893, 0.19, 12.949], [8.038, 4.029, 16.574], [4.933, 6.573, 15.718], [2.941, 5.132, 20.818]]}, "structure_after_r2SCAN": {"cell_angstrom": [10.5, 10.5, 30.0], "elements": "O O O O O O O O O O Si O O Si O Si O Si Si Si O O Si O Si Si O O O O O O O O O Si Si Si Si O O O O Si Si Si Si O O O O O O Si O Si Si Si O Si Si O O O Si O O O O O O O O O Hf O O Hf O O O O Hf Hf O Hf Hf O O O O O O O Hf Hf Hf O O O Hf O O O O Hf O O O O O Hf Hf O O O O Hf O O O Hf Hf O O Hf Hf O O O Hf O Hf O O Hf Hf O Hf O Hf O O O O O O O O O O O O O Ho O Ge O Ge Ho Ho Ho Ho Ho O", "tags": "111111010110011001101100110001111110100000001100101011010100010101000000212212122222111121121111122112211112221212222211212122112222211111212211111111111111111111111", "positions_angstrom": [[2.157, 6.846, 12.351], [4.376, 6.197, 13.598], [9.164, 9.852, 11.131], [1.187, 0.36, 10.552], [9.738, 5.117, 11.663], [0.436, 0.868, 14.522], [4.453, 9.65, 7.225], [3.02, 0.302, 16.349], [8.537, 1.467, 6.776], [0.062, 8.253, 12.407], [3.429, 5.844, 12.374], [7.376, 3.233, 5.463], [0.946, 4.693, 7.465], [3.436, 2.91, 12.667], [5.847, 0.144, 11.056], [6.876, 3.673, 9.387], [5.668, 2.308, 6.988], [5.945, 3.123, 14.226], [1.482, 2.03, 10.692], [7.638, 4.477, 6.504], [7.545, 4.692, 10.454], [6.991, 2.124, 9.878], [7.037, 1.801, 6.249], [3.736, 7.984, 9.284], [9.803, 0.085, 15.332], [10.251, 10.225, 9.989], [4.227, 7.091, 6.877], [0.634, 2.072, 7.057], [2.06, 8.692, 7.358], [0.504, 6.539, 14.479], [2.75, 4.358, 12.522], [4.159, 5.913, 10.917], [7.505, 2.79, 13.928], [0.397, 2.316, 11.82], [9.994, 3.727, 14.647], [10.15, 5.696, 7.489], [7.676, 0.603, 17.073], [1.544, 3.213, 7.794], [5.978, 0.838, 9.636], [6.539, 0.26, 5.872], [0.088, 8.867, 9.191], [5.784, 6.479, 8.854], [7.687, 3.846, 8.002], [4.573, 2.698, 8.114], [5.202, 9.46, 11.975], [4.854, 7.102, 10.075], [0.469, 8.68, 7.609], [9.09, 5.178, 6.364], [5.574, 8.085, 11.145], [5.279, 3.87, 9.029], [3.639, 9.68, 12.168], [10.352, 9.984, 6.833], [2.983, 2.037, 11.338], [9.036, 8.342, 11.823], [9.738, 0.863, 8.964], [1.147, 7.529, 13.377], [5.798, 6.813, 7.247], [8.879, 5.717, 10.461], [4.536, 1.378, 9.07], [9.944, 0.983, 7.363], [3.575, 8.362, 7.695], [5.885, 9.603, 13.454], [6.461, 5.6, 6.418], [2.784, 1.946, 13.795], [6.073, 9.755, 7.088], [6.182, 4.413, 15.259], [9.519, 5.755, 8.982], [6.605, 8.215, 6.936], [3.15, 3.108, 7.454], [6.627, 10.364, 8.504], [1.504, 2.949, 9.382], [10.481, 7.232, 7.092], [4.731, 0.79, 22.139], [8.63, 9.962, 14.464], [1.229, 7.511, 23.529], [1.226, 8.765, 21.946], [6.527, 9.832, 20.303], [6.478, 4.926, 22.428], [1.77, 8.783, 14.219], [1.231, 6.039, 22.141], [6.477, 3.552, 23.899], [8.225, 8.767, 21.946], [9.978, 4.928, 22.429], [4.731, 2.259, 23.53], [1.465, 9.802, 18.432], [1.206, 3.375, 19.772], [10.252, 0.463, 18.441], [9.964, 4.642, 20.23], [8.228, 6.042, 22.138], [6.667, 7.635, 15.376], [2.888, 2.159, 20.142], [1.232, 3.514, 21.949], [8.304, -0.273, 18.285], [5.065, 7.306, 18.216], [3.02, 6.009, 18.391], [1.245, 8.402, 19.908], [2.972, 0.694, 18.781], [2.98, 1.112, 23.956], [2.978, 3.553, 23.907], [3.04, 9.89, 20.362], [7.993, 3.208, 19.879], [9.974, 1.113, 23.956], [2.981, 6.363, 23.956], [7.985, 4.481, 18.251], [4.227, 2.165, 17.981], [6.506, 6.045, 18.813], [9.096, 1.251, 16.38], [6.478, 8.803, 23.904], [8.229, 0.795, 22.13], [4.729, 6.042, 22.137], [4.596, 10.038, 18.286], [9.976, -0.323, 22.429], [4.668, 3.319, 19.743], [6.477, 6.36, 23.956], [9.979, 6.363, 23.955], [4.735, 8.766, 21.944], [4.726, 3.514, 21.948], [2.978, -0.323, 22.429], [9.977, 7.401, 20.131], [9.722, 2.148, 19.458], [1.228, 0.79, 22.146], [4.865, 8.673, 19.788], [4.73, 7.511, 23.528], [10.052, 9.943, 20.188], [2.979, 8.804, 23.898], [8.229, 2.261, 23.525], [4.989, 0.876, 16.633], [6.436, 4.704, 20.333], [8.229, 3.519, 21.943], [6.483, 1.11, 23.953], [8.228, 7.511, 23.53], [9.977, 3.554, 23.9], [6.481, -0.326, 22.428], [4.763, 4.814, 18.267], [1.292, 4.751, 18.369], [9.954, 5.972, 18.603], [8.159, 8.623, 19.855], [3.03, 7.408, 19.829], [1.229, 2.263, 23.533], [1.287, 1.86, 18.018], [2.98, 4.925, 22.433], [9.974, 8.804, 23.901], [6.54, 7.377, 20.277], [5.136, 2.039, 15.09], [3.132, 6.872, 16.531], [8.208, 7.145, 18.357], [1.046, 7.256, 18.12], [6.658, -0.258, 16.192], [7.989, 8.015, 12.968], [5.031, 3.212, 12.861], [1.981, 4.28, 15.682], [8.607, 7.294, 10.677], [-0.076, 9.69, 16.513], [6.939, 2.006, 17.3], [1.927, 8.686, 16.44], [6.346, 2.219, 19.932], [0.476, 5.038, 15.368], [9.754, 5.314, 16.602], [7.216, 8.851, 14.31], [1.829, 2.15, 15.736], [9.268, 3.346, 12.672], [1.931, 0.084, 12.858], [8.148, 3.668, 16.134], [5.034, 6.32, 15.542], [2.97, 4.669, 20.239]]}, "notes_on_the_results": {"known_limit": "Where our DFT code holds a lanthanide's 4f shell in the core, it uses pslibrary's PAW files with an added f projector. That projector was set by agreement with VASP, so a repeat in VASP isn't wholly independent. "}, "run_times": ["melt and quench of 2 cells with the learned potential PET-MAD, 64 runs (165 atoms): 2,125 to 6,753 s each on 4 vCPUs (AMD EPYC, Intel Xeon).", "r²SCAN relaxation in our DFT code, 128 runs (165 atoms): 125 to 867 s each on 16 vCPUs (AMD EPYC, Intel Xeon).", "HSE06 single point in our DFT code, 4 runs (165 atoms): 452 to 1,089 s each on 16 vCPUs (AMD EPYC, Intel Xeon)."]}